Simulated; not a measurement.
{"formula": "SrO", "space_group": "P6_3/mmc", "property": "Bader charges", "method": {"name": "r²SCAN, with Bader's analysis of the density", "program": "our DFT code", "known_error": "In our tests on over 100 crystals, our DFT code's and VASP's mean charges of an element differed by 0.01 e in the median, and by about 0.3 e at most, in perchlorates, where our DFT code's match a calculation with all the electrons."}, "notes": ["A Bader charge is not an oxidation state: in a salt it's usually smaller, and in an alloy it also counts how the atoms share the space.", "Our own script averages the atoms' charges, and gives any maximum of the density on a bond between two like atoms of a non-metal or metalloid to those atoms.", "The remaining notes are on the crystal's structure and ground state.", "The gap in r²SCAN is typically 20 to 30% too narrow, by our tests."], "values": {"mean_charges_e": {"Sr": 1.53, "O": -1.53}, "mean_basin_volumes_Å3": {"Sr": 19.3, "O": 21.4}}, "structure": {"cell": {"a": 4.27, "c": 5.145}, "sites": [["Sr", "2c", "1/3", "2/3", 0.25], ["O", "2d", "1/3", "2/3", 0.75]], "relaxed_in": "r²SCAN", "starting_structure": "a calculated one from the Open Quantum Materials Database"}, "ground_state": {"method": "r²SCAN", "program": "our DFT code", "energy_above_hull_meV_per_atom": 86, "magnetic_order": "none"}, "notes_on_the_results": {"notes": ["The remaining notes are on the crystal's structure and ground state.", "The crystal lies 86 meV per atom above another structure of this formula, a measured one (COD 7200689) in space group Fm-3m."]}, "run_times": {"this_property": ["Our DFT code, r²SCAN single point with Bader charges (4 atoms, 567 k-points): 4 s on 4 vCPUs (AMD EPYC)."]}}